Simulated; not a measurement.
{"formula": "CaSc4Se5", "space_group": "C2/m", "property": "band gap", "method": {"name": "HSE06, without phonons or spin–orbit coupling", "program": "dft", "known_error": "In our tests HSE06 closed several narrow gaps, of up to 0.3 eV, and an optical one of 0.75 eV. A zero can also be false where the real crystal has a lower symmetry."}, "notes": ["The calculation keeps the crystal's symmetry, so it could miss a gap that needs orbitals or charges to order, or atoms to pair."], "values": {"band_gap_eV": 0.0}, "structure": {"cell": {"a": 13.032, "b": 3.914, "c": 9.614, "beta": 119.45}, "sites": [["Ca", "2a", 0, 0, 0], ["Sc", "4i", 0.1934, 0, 0.7808], ["Sc", "4i", 0.4075, 0, 0.5943], ["Se", "2c", 0, 0, 0.5], ["Se", "4i", 0.2011, 0, 0.3103], ["Se", "4i", 0.3903, 0, 0.1018]], "relaxed_in": "r²SCAN", "starting_structure": "a calculated one from the Alexandria database"}, "ground_state": {"method": "r²SCAN", "program": "dft", "energy_above_hull_meV_per_atom": 46, "band_gap_eV": 0.0, "magnetic_order": "none"}, "run_times": {"this_property": ["HSE06 single point with band energies (10 atoms, 81 k-points, bands at 14 k-points): 37 s on 16 vCPUs (AMD EPYC)."]}}